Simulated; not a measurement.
{"material": "amorphous SiO₂/largely crystalline HfO₂ with an oxide layer of 50% Ga and 50% Lu", "family": "dipole layers between amorphous silica and largely crystalline hafnia", "design": {"dopant": "Ga", "codopant": "Lu", "share": 50}, "added_cations_1e14_per_cm2": {"Ga": 3.63, "Lu": 3.63}, "method": "Learned potentials made this structure. NEP89 quenched the two films, and PET-MAD relaxed them, and then, with every mass set to 25 u, melted the middle of the stack at 5000 K, held it at 3200 K for 4.5 ps, cooled it to 1400 K in 9 ps and then to 100 K, and relaxed it. r²SCAN at 500 eV (PAW, Γ point, dipole correction) then relaxed it for up to 12 steps, towards 0.12 eV/Å. Atoms tagged 0 stayed where the potentials put them, and those tagged 2 moved as one body. The undoped stacks' and crystalline oxides' values were calculated beforehand in the DFT code, with the same PAW files. A threshold shift is the vacuum step of a blank, which is the same stack with a layer of HfO₂, less this stack's.", "check_against_measurements": "This method missed its check: for six elements, differences between mean shifts were 0.32 V off, where 0.25 was allowed and predicting no change gives 0.44. That supports a large change's direction, and not its size. The other quantities are unchecked. No measured shift was compared for Ga. No measured shift was compared for Lu.", "limits": "There is no silicon channel, gate metal or fixed charge, and the layer was put at the interface by hand. The potentials have no explicit long-range electrostatics. PET-MAD's energies favour large dipoles more than r²SCAN's do, so it probably exaggerates differences between layers. The slab's free faces can set its gap. The melt's height is fixed by an assumed volume for each oxide, which the added thickness mostly repeats.", "note": "This is one small glass. Its step scatters from glass to glass by 0.6 to 1.2 V, depending on the layer, so only the mean of many is a prediction. A state's shares are as the DFT code divides it among the atoms, and another division would give other shares.", "zero_of_the_shifts": "The blank only adds HfO₂ to HfO₂, which should shift nothing, yet its vacuum step lies 0.26 ± 0.05 V from that of the stack with no layer, for an unknown cause. So the zero of these shifts is unsure by about that much, and those from the blank were mostly more negative than the measured ones.", "threshold_shift_of_all_cells_V": {"mean": 0.022, "standard_error": 0.071, "cells": 127, "mean_from_the_stack_with_no_layer": 0.288}, "r2SCAN": {"vacuum_step_hafnia_less_silica_eV": -1.175, "slab_gap_eV": 4.296, "highest_filled_state_shares": {"O": 0.91, "Si": 0.0, "Hf": 0.02, "Ga": 0.01, "Lu": 0.05}, "lowest_empty_state_shares": {"O": 0.45, "Si": 0.0, "Hf": 0.44, "Ga": 0.1, "Lu": 0.01}, "threshold_shift_V": 0.441, "largest_force_left_eV_per_angstrom": 0.09, "dopants": {"Ga": {"effective_coordination_number": 4.81, "oxygen_bond_angstrom": 1.945, "share_of_its_oxygens_on_Si": 0.15, "share_of_its_oxygens_on_Hf": 0.85}, "Lu": {"effective_coordination_number": 5.32, "oxygen_bond_angstrom": 2.201, "share_of_its_oxygens_on_Si": 0.35, "share_of_its_oxygens_on_Hf": 0.7}}, "Si_O_Si_bridges": 43, "oxygens_on_one_Si": 10, "O_O_bonds": 0}, "structure_from_the_learned_potentials": {"cell_angstrom": [10.5, 10.5, 29.0], "elements": "O O Si O O O O O O O Si O O O Si Si O O Si Si O O Si Si O O Si O Si Si O Si Si Si Si Si O Si Si O Si O Si O O O O O Si O O O O O O Si O O O O O O O Si O O Si O O O O O O Hf Hf Hf O O O Hf O O O O O Hf O O O Hf Hf Hf O O O Hf O O O O O Hf O O O O O O O Hf O O O O Hf O Hf O O Hf Hf O O O Hf O O O O O Hf O Hf Hf Hf Hf O Hf O O O Hf O Hf O O O O O O Ga O O Ga Ga Lu O Lu Ga O O Lu Lu O", "tags": "10100010110100101111011010000011100011111111101011110000100000100001011122112221211122111112122221211212212122121111121221112222222111121112222111111111111111111111", "positions_angstrom": [[8.434, 8.929, 10.155], [10.096, 2.97, 6.25], [2.735, 9.271, 10.566], [10.276, 7.886, 8.373], [8.275, 9.634, 7.73], [0.673, 5.413, 7.492], [7.893, 3.884, 10.623], [6.567, 9.819, 5.585], [1.046, 6.414, 9.952], [3.189, 0.084, 11.435], [7.968, 6.648, 6.599], [6.923, 10.218, 14.708], [10.433, 0.871, 7.794], [6.603, 4.826, 8.591], [7.56, 6.636, 12.696], [10.237, 1.318, 6.24], [8.137, 5.636, 18.026], [0.918, 1.349, 12.436], [9.766, 1.385, 12.301], [1.384, 5.038, 10.684], [8.426, 7.992, 5.743], [3.158, 2.587, 11.414], [9.3, 5.544, 14.856], [3.906, 7.888, 8.149], [4.41, 7.027, 16.088], [9.047, 0.356, 5.615], [1.273, 0.52, 8.625], [5.052, 3.951, 6.769], [8.095, 9.594, 6.117], [8.754, 8.41, 8.682], [5.276, 4.284, 10.984], [3.34, 7.746, 13.085], [3.062, 2.813, 9.769], [2.573, 0.771, 6.086], [4.541, 2.48, 7.22], [5.128, 10.182, 6.25], [2.585, 8.102, 11.665], [2.512, 1.31, 12.276], [8.089, 9.388, 11.661], [8.544, 5.517, 13.399], [6.61, 4.82, 10.298], [4.144, 9.032, 13.595], [1.831, 5.632, 13.724], [2.488, 4.324, 9.714], [1.968, 5.301, 12.146], [2.347, 10.496, 7.521], [8.965, 2.262, 13.398], [4.578, 6.407, 8.0], [9.361, 3.403, 10.224], [0.033, 4.221, 10.982], [7.006, 6.186, 11.241], [9.504, 1.888, 10.76], [7.896, 7.128, 8.168], [5.435, 1.147, 6.932], [3.135, 2.264, 6.424], [9.962, 4.317, 7.212], [9.233, 10.352, 12.29], [4.354, 2.448, 8.827], [2.32, 7.533, 7.91], [6.473, 6.124, 6.242], [8.878, 5.3, 6.489], [1.109, 0.936, 5.405], [3.891, 8.714, 9.559], [0.96, 6.769, 8.385], [9.624, 3.639, 8.659], [4.681, 8.892, 7.135], [5.628, 5.337, 7.392], [1.816, 1.872, 9.325], [3.78, 10.468, 5.326], [8.472, 8.007, 12.528], [2.058, 7.207, 13.994], [1.388, 9.829, 9.769], [5.915, 5.5, 21.663], [7.17, 1.998, 23.245], [7.376, 2.919, 14.507], [0.428, 0.358, 16.552], [8.638, 5.502, 21.85], [5.916, 1.998, 21.663], [5.878, 0.249, 23.62], [0.84, 9.113, 19.514], [5.876, 7.255, 23.619], [10.154, 1.976, 17.7], [0.372, 5.275, 14.44], [0.132, 4.758, 17.56], [0.623, 3.75, 23.611], [9.754, 7.25, 22.138], [5.009, 9.331, 17.818], [9.869, 3.784, 19.869], [4.813, 3.688, 20.075], [5.364, 0.143, 13.536], [6.115, 9.1, 19.553], [7.172, 8.997, 23.245], [7.588, 7.75, 19.396], [3.39, 2.001, 21.859], [5.918, 8.995, 21.661], [9.753, 3.75, 22.137], [0.624, 0.25, 23.612], [7.333, 2.004, 16.269], [8.64, 8.999, 21.851], [5.002, 5.342, 18.045], [4.83, 0.689, 15.554], [4.502, 7.253, 22.149], [4.943, 7.356, 19.826], [8.32, 7.248, 23.668], [3.065, 3.75, 23.671], [2.491, 5.755, 18.454], [5.877, 3.752, 23.62], [2.735, 4.492, 14.403], [8.317, 3.75, 23.663], [1.915, 8.999, 23.245], [1.923, 3.494, 19.434], [0.623, 7.25, 23.612], [3.098, 3.133, 16.606], [2.459, 0.082, 16.749], [6.435, 0.144, 16.672], [6.981, 0.355, 18.75], [0.558, 1.981, 19.584], [0.666, 5.494, 21.655], [5.941, 2.149, 13.307], [1.916, 5.498, 23.243], [7.172, 5.5, 23.244], [10.416, 7.12, 19.546], [1.904, 0.506, 19.272], [6.617, 9.91, 12.007], [9.753, 0.251, 22.139], [3.388, 9.003, 21.859], [3.064, 0.251, 23.674], [3.389, 5.502, 21.857], [0.663, 1.998, 21.657], [8.319, 0.249, 23.666], [4.504, 0.251, 22.15], [10.029, 0.224, 20.093], [8.848, 3.747, 17.833], [8.879, 7.549, 17.875], [5.94, 1.933, 19.566], [4.504, 3.753, 22.148], [10.322, 9.155, 17.796], [3.898, 7.145, 17.984], [4.724, 0.142, 20.109], [0.665, 8.995, 21.657], [8.636, 1.999, 21.851], [1.917, 2.0, 23.243], [3.062, 7.25, 23.672], [3.624, 3.867, 18.403], [4.51, 1.8, 18.209], [5.953, 4.507, 14.447], [9.176, 6.892, 15.732], [2.619, 8.611, 18.754], [4.281, 6.386, 13.114], [8.823, 4.185, 15.639], [5.294, 6.265, 14.739], [6.707, 7.193, 13.97], [7.258, 3.372, 19.047], [3.118, 1.461, 15.64], [0.795, 5.273, 19.294], [1.224, 3.787, 15.937], [1.185, 1.817, 15.345], [4.498, 3.881, 12.913], [3.49, 10.476, 18.389], [10.01, 10.018, 15.137], [3.369, 1.448, 13.643], [8.447, 8.773, 14.773], [6.486, 5.511, 19.496], [7.675, 8.885, 16.846]]}, "structure_after_r2SCAN": {"cell_angstrom": [10.5, 10.5, 29.0], "elements": "O O Si O O O O O O O Si O O O Si Si O O Si Si O O Si Si O O Si O Si Si O Si Si Si Si Si O Si Si O Si O Si O O O O O Si O O O O O O Si O O O O O O O Si O O Si O O O O O O Hf Hf Hf O O O Hf O O O O O Hf O O O Hf Hf Hf O O O Hf O O O O O Hf O O O O O O O Hf O O O O Hf O Hf O O Hf Hf O O O Hf O O O O O Hf O Hf Hf Hf Hf O Hf O O O Hf O Hf O O O O O O Ga O O Ga Ga Lu O Lu Ga O O Lu Lu O", "tags": "10100010110100101111011010000011100011111111101011110000100000100001011122112221211122111112122221211212212122121111121221112222222111121112222111111111111111111111", "positions_angstrom": [[8.541, 8.928, 10.139], [10.096, 2.97, 6.25], [2.752, 9.234, 10.556], [10.276, 7.886, 8.373], [8.275, 9.634, 7.73], [0.673, 5.413, 7.492], [7.93, 3.693, 10.584], [6.567, 9.819, 5.585], [1.042, 6.4, 9.948], [3.323, 0.042, 11.337], [7.968, 6.648, 6.599], [7.294, 9.994, 14.627], [10.433, 0.871, 7.794], [6.603, 4.826, 8.591], [7.848, 6.477, 12.597], [10.237, 1.318, 6.24], [8.568, 5.198, 17.857], [1.108, 1.25, 12.427], [9.974, 1.271, 12.233], [1.418, 5.017, 10.649], [8.426, 7.992, 5.743], [3.233, 2.549, 11.369], [9.625, 5.269, 14.696], [3.906, 7.888, 8.149], [4.644, 6.693, 15.933], [9.047, 0.356, 5.615], [1.273, 0.52, 8.625], [5.052, 3.951, 6.769], [8.095, 9.594, 6.117], [8.754, 8.41, 8.682], [5.389, 4.203, 10.979], [3.486, 7.69, 13.04], [3.063, 2.805, 9.745], [2.573, 0.771, 6.086], [4.541, 2.48, 7.22], [5.128, 10.182, 6.25], [2.609, 8.102, 11.696], [2.694, 1.231, 12.23], [8.31, 9.264, 11.668], [8.894, 5.382, 13.239], [6.71, 4.723, 10.27], [4.274, 8.983, 13.549], [2.117, 5.497, 13.641], [2.504, 4.311, 9.659], [2.088, 5.28, 12.06], [2.347, 10.496, 7.521], [9.184, 2.148, 13.325], [4.578, 6.407, 8.0], [9.438, 3.317, 10.215], [0.085, 4.176, 10.974], [7.234, 6.062, 11.163], [9.691, 1.795, 10.705], [7.896, 7.128, 8.168], [5.435, 1.147, 6.932], [3.135, 2.264, 6.424], [9.962, 4.317, 7.212], [9.442, 10.246, 12.251], [4.354, 2.448, 8.827], [2.32, 7.533, 7.91], [6.473, 6.124, 6.242], [8.878, 5.3, 6.489], [1.109, 0.936, 5.405], [3.91, 8.666, 9.567], [0.96, 6.769, 8.385], [9.624, 3.639, 8.659], [4.681, 8.892, 7.135], [5.628, 5.337, 7.392], [1.813, 1.873, 9.313], [3.78, 10.468, 5.326], [8.748, 7.86, 12.442], [2.276, 7.063, 14.001], [1.409, 9.822, 9.773], [6.411, 5.018, 21.471], [7.666, 1.516, 23.052], [7.605, 2.698, 14.45], [0.815, -0.053, 16.426], [9.134, 5.02, 21.657], [6.412, 1.516, 21.47], [6.374, -0.233, 23.427], [1.26, 8.64, 19.325], [6.372, 6.773, 23.426], [10.423, 1.47, 17.583], [0.704, 4.979, 14.358], [0.493, 4.258, 17.361], [1.119, 3.268, 23.419], [10.25, 6.768, 21.945], [5.44, 8.967, 17.612], [10.348, 3.338, 19.718], [5.252, 3.224, 19.884], [5.668, -0.068, 13.482], [6.546, 8.66, 19.346], [7.668, 8.515, 23.052], [7.996, 7.283, 19.247], [3.886, 1.519, 21.666], [6.414, 8.513, 21.469], [10.248, 3.268, 21.944], [1.12, -0.232, 23.419], [7.708, 1.818, 16.253], [9.136, 8.517, 21.658], [5.419, 4.906, 17.841], [5.213, 0.451, 15.447], [4.998, 6.771, 21.957], [5.372, 6.912, 19.627], [8.815, 6.766, 23.475], [3.56, 3.268, 23.479], [2.87, 5.255, 18.263], [6.372, 3.27, 23.427], [3.096, 4.359, 14.228], [8.813, 3.268, 23.471], [2.411, 8.517, 23.052], [2.363, 2.951, 19.134], [1.118, 6.768, 23.419], [3.613, 2.807, 16.357], [2.87, -0.346, 16.525], [6.792, -0.146, 16.589], [7.446, -0.059, 18.628], [0.942, 1.511, 19.39], [1.162, 5.012, 21.463], [6.223, 1.908, 13.204], [2.412, 5.016, 23.051], [7.667, 5.018, 23.052], [10.822, 6.669, 19.368], [2.295, 0.054, 19.01], [6.813, 9.697, 11.98], [10.249, -0.231, 21.946], [3.884, 8.521, 21.666], [3.56, -0.231, 23.481], [3.884, 5.02, 21.665], [1.159, 1.516, 21.464], [8.815, -0.233, 23.474], [5.0, -0.231, 21.958], [10.473, -0.273, 19.906], [9.168, 3.259, 17.561], [9.284, 7.129, 17.732], [6.398, 1.504, 19.409], [5.0, 3.27, 21.955], [10.761, 8.69, 17.595], [4.259, 6.665, 17.837], [5.162, -0.307, 19.918], [1.161, 8.513, 21.464], [9.132, 1.517, 21.658], [2.413, 1.518, 23.051], [3.558, 6.768, 23.48], [4.091, 3.394, 18.203], [5.01, 1.344, 17.99], [6.236, 4.308, 14.29], [9.532, 6.59, 15.611], [3.05, 8.166, 18.58], [4.475, 6.382, 12.965], [9.063, 3.938, 15.446], [5.523, 6.068, 14.521], [6.996, 6.989, 13.883], [7.711, 2.952, 18.92], [3.468, 1.112, 15.516], [1.177, 4.734, 19.094], [1.714, 3.508, 15.774], [1.538, 1.516, 15.318], [4.759, 3.544, 12.866], [3.895, 10.013, 18.172], [10.378, 9.73, 14.97], [3.644, 1.368, 13.54], [8.783, 8.494, 14.724], [6.931, 5.092, 19.297], [8.057, 8.559, 16.768]]}, "run_times": ["melt and quench of 2 cells with the learned potential PET-MAD, 64 runs (164 atoms): 2,019 to 6,539 s each on 4 vCPUs (AMD EPYC, Intel Xeon).", "r²SCAN relaxation, 128 runs (164 atoms): 152 to 1,283 s each on 16 vCPUs (AMD EPYC, Intel Xeon).", "HSE06 single point, 3 runs (164 atoms): 629 to 732 s each on 16 vCPUs (AMD EPYC)."]}